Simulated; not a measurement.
{"formula": "Sr2InGa3", "space_group": "Fmmm", "property": "plasma frequency and Fermi velocity", "method": {"name": "r²SCAN", "program": "The DFT code and BoltzTraP2 26.3.1", "known_error": "In our tests on 28 metals, its plasma frequencies missed the measured ones by 13% in the median and were mostly too high, most of all in the magnets Fe and FeSn, at 1.7 and 2.6 times the measured."}, "notes": ["BoltzTraP2 interpolated the bands from 5449 irreducible k-points. The sums over the Fermi surface are at 300 K, without spin–orbit coupling. The plasma frequency is Drude's, unscreened. All electrons are taken to have one mean free path λ, which isn't calculated. Correlations that make electrons heavier are left out."], "structure": {"cell": {"a": 8.885, "b": 9.63, "c": 15.421}, "sites": [["Sr", "8f", 0.25, 0.25, 0.25], ["Sr", "8h", 0, 0.2503, 0], ["In", "8i", 0, 0, 0.1666], ["Ga", "8i", 0, 0, 0.3389], ["Ga", "16n", 0.2417, 0, 0.4196]], "relaxed_in": "r²SCAN", "starting_structure": "a calculated one from the Alexandria database"}, "values": {"plasma_frequency_eV": 3.56, "rms_fermi_velocity_1e5_m_per_s": 5.62, "resistivity_times_mean_free_path_1e-16_ohm_m2": 23.4, "lowest_plasma_frequency_eV": 2.79, "highest_plasma_frequency_eV": 3.9, "resistivity_times_mean_free_path_along_best_axis_1e-16_ohm_m2": 20.0, "resistivity_times_mean_free_path_along_worst_axis_1e-16_ohm_m2": 34.3}, "ground_state": {"method": "r²SCAN", "program": "dft", "energy_above_hull_meV_per_atom": 37, "magnetic_order": "none"}, "notes_on_the_results": {"notes": ["The plasma frequency is 3.90 eV along c, 3.88 along a and 2.79 along b, with a root mean square of 3.56. On their own k-mesh, these sums have 0.42 states per eV and atom at the Fermi level.", "The resistivity times λ is 20.0 × 10⁻¹⁶ Ω m² along c, 20.4 along a and 34.3 along b, with a harmonic mean of 23.4."]}, "run_times": {"this_property": ["r²SCAN single point with band energies, 13 runs (12 atoms, 147 k-points): from 9 s (bands at 50 k-points) to 2.4 min (bands at 1,816 k-points) on 16 vCPUs, summing to 12 min.", "BoltzTraP2, band interpolation and Boltzmann transport, 5 runs (12 atoms, 7 bands): from 3 s (50 irreducible k-points) to 23 s (2,032 irreducible k-points) on 4 vCPUs (AMD EPYC), summing to 41 s.", "BoltzTraP2, band interpolation and Boltzmann transport (12 atoms, 7 bands, 5,449 irreducible k-points): 1.9 min on 32 vCPUs (AMD EPYC).", "Together these used 4.4 vCPU-hours."]}}